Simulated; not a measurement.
{"formula": "BaGaAlO4", "space_group": "C2", "property": "Raman spectrum", "method": {"name": "harmonic modes at Γ, from force constants, Born charges and Raman tensors by perturbation theory in r²SCAN, with Placzek's formula for a powder's areas at 532 nm and 300 K, off resonance", "program": "The DFT code, with our own scripts for the modes, their symmetries and their areas", "known_error": "In our tests on 40 insulators, half of 110 measured Raman lines were met within 1.4%, and nine in ten within 7%; the line of largest area was the one that is measured strongest in 8 of 10 crystals (whose spectra we took from memory), and no efficiency was set against a measured one."}, "notes": ["Strongest means of largest area. Widths aren't calculated, and a narrow line may stand taller.", "Only a few kinds of bond are examined in naming a mode's motion, so it may also stretch others.", "Stability away from Γ wasn't calculated.", "The remaining notes are on the crystal's structure and ground state.", "The gap in r²SCAN is typically 20 to 30% too narrow, by our tests."], "values": {"lines_allowed_by_symmetry": 39, "strongest_line_cm-1": 450, "strongest_line_percent_of_area": 26, "strongest_line_efficiency_1e-9_per_cm_per_sr": 43, "total_efficiency_1e-9_per_cm_per_sr": 170, "lines": [{"frequency_cm-1": 66, "symmetry": "A", "area_percent_of_strongest": 29, "kinetic_energy_and_motion": "Ba 51%, O 35%"}, {"frequency_cm-1": 70, "symmetry": "B", "area_percent_of_strongest": 10, "kinetic_energy_and_motion": "Ba 57%, O 22%, Ga 19%"}, {"frequency_cm-1": 83, "symmetry": "B", "area_percent_of_strongest": 18, "kinetic_energy_and_motion": "O 67%, Al 16%"}, {"frequency_cm-1": 83, "symmetry": "A", "area_percent_of_strongest": 36, "kinetic_energy_and_motion": "Ba 62%, O 25%"}, {"frequency_cm-1": 89, "symmetry": "B", "area_percent_of_strongest": 5, "kinetic_energy_and_motion": "Ba 86%"}, {"frequency_cm-1": 120, "symmetry": "A", "area_percent_of_strongest": 18, "kinetic_energy_and_motion": "O 70%, Ba 19%"}, {"frequency_cm-1": 131, "symmetry": "B", "area_percent_of_strongest": 8, "kinetic_energy_and_motion": "O 50%, Ba 30%"}, {"frequency_cm-1": 132, "symmetry": "A", "area_percent_of_strongest": 6, "kinetic_energy_and_motion": "Ba 76%, O 16%"}, {"frequency_cm-1": 142, "symmetry": "A", "area_percent_of_strongest": 9, "kinetic_energy_and_motion": "O 39%, Ba 37%, Al 19%"}, {"frequency_cm-1": 143, "symmetry": "B", "area_percent_of_strongest": 9, "kinetic_energy_and_motion": "O 50%, Ba 25%, Ga 23%"}, {"frequency_cm-1": 185, "symmetry": "A", "area_percent_of_strongest": 18, "kinetic_energy_and_motion": "O 62%, Ga 27%"}, {"frequency_cm-1": 214, "symmetry": "A", "area_percent_of_strongest": 3, "kinetic_energy_and_motion": "Ga 67%, O 21%"}, {"frequency_cm-1": 216, "symmetry": "B", "area_percent_of_strongest": 7, "kinetic_energy_and_motion": "O 56%, Ga 27%"}, {"frequency_cm-1": 224, "symmetry": "B", "area_percent_of_strongest": 8, "kinetic_energy_and_motion": "O 86%"}, {"frequency_cm-1": 245, "symmetry": "A", "area_percent_of_strongest": 6, "kinetic_energy_and_motion": "O 68%, Ga 29%"}, {"frequency_cm-1": 259, "symmetry": "B", "area_percent_of_strongest": 4, "kinetic_energy_and_motion": "Ga 60%, O 37%"}, {"frequency_cm-1": 277, "symmetry": "A", "area_percent_of_strongest": 6, "kinetic_energy_and_motion": "Ga 54%, O 44%"}, {"frequency_cm-1": 291, "symmetry": "B", "area_percent_of_strongest": 9, "kinetic_energy_and_motion": "O 73%, Ga 21%"}, {"frequency_cm-1": 330, "symmetry": "B", "area_percent_of_strongest": 6, "kinetic_energy_and_motion": "O 75%, Ga 15%"}, {"frequency_cm-1": 333, "symmetry": "A", "area_percent_of_strongest": 3, "kinetic_energy_and_motion": "O 83%"}, {"frequency_cm-1": 349, "symmetry": "B", "area_percent_of_strongest": 5, "kinetic_energy_and_motion": "O 88%"}, {"frequency_cm-1": 388, "symmetry": "A", "area_percent_of_strongest": 39, "kinetic_energy_and_motion": "O 88%"}, {"frequency_cm-1": 413, "symmetry": "A", "area_percent_of_strongest": 2, "kinetic_energy_and_motion": "O 54%, Al 45%"}, {"frequency_cm-1": 421, "symmetry": "B", "area_percent_of_strongest": 2, "kinetic_energy_and_motion": "O 60%, Al 39%"}, {"frequency_cm-1": 450, "symmetry": "A", "area_percent_of_strongest": 100, "kinetic_energy_and_motion": "O 90%"}, {"frequency_cm-1": 479, "symmetry": "B", "area_percent_of_strongest": 1, "kinetic_energy_and_motion": "O 56%, Al 25%, Ga 19%"}, {"frequency_cm-1": 496, "symmetry": "A", "area_percent_of_strongest": 4, "kinetic_energy_and_motion": "Al 48%, O 43%"}, {"frequency_cm-1": 507, "symmetry": "A", "area_percent_of_strongest": 1, "kinetic_energy_and_motion": "O 73%, Ga 21%; stretches Ga–O"}, {"frequency_cm-1": 533, "symmetry": "B", "area_percent_of_strongest": 3, "kinetic_energy_and_motion": "O 63%, Ga 19%, Al 18%"}, {"frequency_cm-1": 628, "symmetry": "A", "area_percent_of_strongest": "<1", "kinetic_energy_and_motion": "Al 77%, O 23%; stretches Al–O"}, {"frequency_cm-1": 631, "symmetry": "B", "area_percent_of_strongest": "<1", "kinetic_energy_and_motion": "Al 70%, O 29%; stretches Al–O"}, {"frequency_cm-1": 669, "symmetry": "B", "area_percent_of_strongest": 5, "kinetic_energy_and_motion": "O 90%; stretches Ga–O"}, {"frequency_cm-1": 727, "symmetry": "A", "area_percent_of_strongest": 1, "kinetic_energy_and_motion": "O 89%; stretches Ga–O"}, {"frequency_cm-1": 735, "symmetry": "B", "area_percent_of_strongest": 1, "kinetic_energy_and_motion": "O 91%; stretches Ga–O"}, {"frequency_cm-1": 816, "symmetry": "A", "area_percent_of_strongest": 1, "kinetic_energy_and_motion": "O 73%, Al 27%; stretches Al–O"}, {"frequency_cm-1": 821, "symmetry": "B", "area_percent_of_strongest": "<1", "kinetic_energy_and_motion": "O 86%; stretches Al–O"}, {"frequency_cm-1": 829, "symmetry": "B", "area_percent_of_strongest": "<1", "kinetic_energy_and_motion": "O 83%, Al 16%; stretches Al–O and Ga–O"}, {"frequency_cm-1": 858, "symmetry": "B", "area_percent_of_strongest": "<1", "kinetic_energy_and_motion": "O 84%, Al 16%; stretches Al–O"}, {"frequency_cm-1": 865, "symmetry": "A", "area_percent_of_strongest": "<1", "kinetic_energy_and_motion": "O 83%, Al 15%; stretches Al–O and Ga–O"}], "optical_modes_by_where_symmetry_allows_them": {"Raman and infrared": "19A + 20B"}, "mean_electronic_permittivity": 3.03}, "structure": {"cell": {"a": 9.173, "b": 5.259, "c": 8.917, "beta": 91.87}, "sites": [["Ba", "4c", 0.008, 0, 0.24], ["Ga", "4c", 0.1656, 0.47, 0.5551], ["Al", "4c", 0.1669, 0.522, 0.9451], ["O", "2a", 0, 0.6476, 0], ["O", "2b", 0, 0.2884, 0.5], ["O", "4c", 0.1657, 0.5815, 0.7507], ["O", "4c", 0.1797, 0.7475, 0.435], ["O", "4c", 0.1829, 0.194, 0.9803]], "relaxed_in": "r²SCAN", "starting_structure": "a calculated one from the Alexandria database"}, "ground_state": {"method": "r²SCAN", "program": "dft", "energy_above_hull_meV_per_atom": 14, "magnetic_order": "none"}, "notes_on_the_results": {"notes": ["In the vibration at 450 cm⁻¹, with the largest move of an atom taken as 0.1 Å, the first-order changes of length include −0.01 to +0.02 Å for Al–O (1.75 to 1.76 Å long), 0.00 to +0.06 Å for Ga–O (1.82 to 1.85 Å long, and changing most at 1.84) and −0.09 to +0.01 Å for Ba–O (2.66 to 3.04 Å long, and changing most at 2.66).", "For the three strongest lines, the sites with at least 15% of the kinetic energy are: O4 (58%) and O2 (32%) in the A line at 450 cm⁻¹; O5 (49%), O3 (20%) and O1 (19%) in the A line at 388 cm⁻¹; Ba (62%) and O4 (19%) in the A line at 83 cm⁻¹. An element's sites are numbered in the structure's order.", "Polar modes are given at their transverse frequencies, with only the Raman area that is scattered within about 15 cm⁻¹ of those. Their longitudinal and oblique waves scatter at other frequencies, up to 893 cm⁻¹, and are left out of the lines, the total and the shares."]}, "run_times": {"this_property": ["r²SCAN DFPT Γ-point phonons, permittivity and Born charges with their ground state (14 atoms, 50 k-points, further k-points of its own for the field's response): 36 s on 16 vCPUs (AMD EPYC).", "r²SCAN DFPT Raman tensors and χ⁽²⁾ with their ground state (14 atoms, 18 k-points, 75-point k-mesh for the density and further k-points of its own for the field's response): 64 s on 16 vCPUs (AMD EPYC).", "Together these used 27 vCPU-minutes."]}}